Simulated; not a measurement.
{"formula": "Zr3CoGe3", "space_group": "C2/m", "property": "relaxed structure and formation energy", "method": {"name": "r²SCAN", "program": "dft", "known_error": "On magnetic metals in our tests, it missed measured formation enthalpies by 0.08 eV per atom and volumes by 2% on average. Its competing phases and elements may have used any of our builds. Put on one zero, their energies agreed within 0.13 meV per atom in nine of ten, but about one magnetic run in fifty ended in another state."}, "notes": ["A learned potential took the relaxation's first steps, and DFT finished it. No distortion of lower symmetry was looked for, except any that an order of spins or orbitals brings, so the crystal may be unstable against one.", "The hull is built from a list of measured and predicted phases of these elements, in the same method. Most of those were relaxed by a learned potential and then loosely by DFT, which in a few left the potential's cell as it was.", "In our tests the cohesive energies of 22 transition metals missed by 0.4 eV per atom on average, and a compound carries its elements' errors in proportion.", "The states at the Fermi level are averaged over about 0.1 eV.", "A label such as Zr1 counts that element's sites, in the structure's order.", "The formation energy is relative to ω-Zr (lower in r²SCAN than its usual form), ferromagnetic fcc Co (lower in r²SCAN than its usual form) and diamond Ge.", "Our list of phases has no other structure of this formula, so none was compared.", "r²SCAN puts the magnetic metals Cr, Fe and Co too low in energy beside many of their compounds, so one that has been made can seem unstable, most of all where that element is among its competing phases. In our tests, the formation energies of CoSb, Co₂P, Zr₂Co, HfCo₂, FeGe, FeSi and Cr₃Si lay about 0.1 to 0.2 eV per atom above measured ones, but those of Pt's alloys with Cr or Fe (CrPt₃, FePt, FePt₃ and Fe₃Pt) lay about as far below."], "caution": "Some of these results are doubtful; see the notes after them.", "values": {"formation_energy_eV_per_atom": -0.783, "energy_above_hull_meV_per_atom": 9, "cohesive_energy_eV_per_atom": 5.56, "band_gap_eV": 0.0, "states_at_fermi_level_per_eV_per_atom": 0.43, "unenhanced_sommerfeld_coefficient_mJ_per_K2_per_mol_of_atoms": 1.01, "density_g_per_cm3": 7.5, "volume_Å3_per_atom": 17.42, "magnetic_order": "antiferromagnetic", "kind_of_order_is_decided_in_this_method": true, "net_moment_μB_per_formula_unit": 0.0, "dimensions_of_bonding": 3, "is_polar": false, "nearest_neighbours_Å": {"Co–Ge": 2.32, "Ge–Ge": 2.58, "Zr–Ge": 2.72}, "neighbours": {"Zr1": "7 Ge at 2.75 to 3.11 Å, 4 Co (1 at 2.81, 2 at 2.92 and 1 at 3.26 Å) and 4 Zr (1 at 3.30, 1 at 3.41 and 2 at 3.43 Å)", "Zr2": "7 Ge at 2.72 to 2.99 Å and 6 Zr at 3.35 to 3.56 Å", "Zr3": "6 Ge at 2.78 to 2.94 Å, 2 Co at 2.80 Å and 6 Zr at 3.35 to 3.56 Å", "Co": "4 Ge (2 at 2.32, 1 at 2.38 and 1 at 2.52 Å) and 6 Zr at 2.80 to 3.26 Å", "Ge1": "3 Co (2 at 2.32 and 1 at 2.52 Å), 1 Ge at 2.78 Å and 6 Zr at 2.83 to 3.11 Å", "Ge2": "2 Ge at 2.58 and 2.65 Å and 7 Zr at 2.72 to 2.99 Å", "Ge3": "1 Co at 2.38 Å, 1 Ge at 2.65 Å and 7 Zr at 2.75 to 2.94 Å"}, "shortest_distances_of_other_pairs_Å": {"Co–Co": 3.62}, "lowest_mixture_of_other_formulas": [{"formula": "ZrGe", "space_group": "Pnma", "share_of_atoms": 0.571, "formation_energy_eV_per_atom": -0.875, "structure_is_from": "the Materials Project"}, {"formula": "ZrCoGe", "space_group": "Pnma", "share_of_atoms": 0.429, "formation_energy_eV_per_atom": -0.682, "structure_is_from": "the Materials Project"}], "energy_above_that_mixture_meV_per_atom": 9}, "structure": {"cell": {"a": 9.952, "b": 3.904, "c": 13.327, "beta": 109.66}, "sites": [["Zr", "4i", 0.0191, 0, 0.3815], ["Zr", "4i", 0.1043, 0, 0.9219], ["Zr", "4i", 0.2394, 0, 0.2331], ["Co", "4i", 0.2623, 0, 0.6171], ["Ge", "4i", 0.3514, 0, 0.4614], ["Ge", "4i", 0.3782, 0, 0.9241], ["Ge", "4i", 0.4799, 0, 0.7638]], "relaxed_in": "r²SCAN", "before_relaxation": {"source": "a guess, made by putting other elements into a known structure and scaling its cell", "space_group": "C2/m", "cell": {"a": 10.031, "b": 3.936, "c": 13.283, "beta": 109.86}, "sites": [["Zr", "4i", 0.0205, 0, 0.3797], ["Zr", "4i", 0.1028, 0, 0.92], ["Zr", "4i", 0.2422, 0, 0.2288], ["Co", "4i", 0.2639, 0, 0.6098], ["Ge", "4i", 0.3569, 0, 0.4578], ["Ge", "4i", 0.3765, 0, 0.9243], ["Ge", "4i", 0.4764, 0, 0.7644]]}}, "notes_on_the_results": {"notes": ["DFT often gives a metal weak moments that the real one lacks, so this one's may not be real."]}, "run_times": {"relaxation_and_ground_state": ["The learned potential PET-OMat, first guess at the structure, which DFT may not use (14 atoms): 11 s on 4 vCPUs (AMD EPYC).", "r²SCAN single point, 2 runs (14 atoms): 30 s (36 k-points, spin-polarised) and 91 s (144 k-points, light settings) on 4 vCPUs (Intel Xeon).", "r²SCAN single point, 21 runs (spin-polarised): from 10 s (14 atoms, 144 k-points, light settings) to 87 s (14 atoms, 441 k-points) on 16 vCPUs, summing to 14 min.", "r²SCAN relaxation, 3 runs (spin-polarised): from 52 s to 99 s (both of those: 14 atoms, 200 k-points, 8 steps) on 16 vCPUs, summing to 3.9 min.", "r²SCAN single point with band energies (28 atoms, 216 k-points, bands at 272 k-points, spin-polarised): 3.0 min on 16 vCPUs (AMD EPYC).", "Together these used 5.7 vCPU-hours."]}}